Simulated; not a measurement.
{"formula": "TaNb3In", "space_group": "C2/m", "property": "orbital make-up of the electronic states", "method": {"name": "r²SCAN, with Löwdin's projections of the states", "program": "our DFT code", "known_error": "In our tests on 61 crystals, our DFT code and VASP agreed within 0.05 eV on a centre and 1 point on a share nine times in ten, but another choice of orbitals often changes a share by 10 to 60% of itself, and typically moves a centre by 0.1 eV, or by 0.3 for an early metal's d and 0.7 for a metal's p."}, "notes": ["Our DFT code projects the states on free atoms' orbitals, made orthogonal by Löwdin's method, and our own script averages over energy, so counts and shares are approximate.", "A shell's centre is the mean energy of the middle 80% of its filled states, over all its element's atoms, and its marks are the means around their 10% and 90% points. Its count includes its share of the bonds, so a formally empty shell has one too.", "Energies are from the Fermi level, and states are counted down to −17 eV. A shell may have gaps between its marks, so its centre is a mean and needn't be a level. Weight in a distant band can pull a mark far out, and the centre too.", "Densities of states are of both spins, and are converged to about 5%, except beside narrow peaks and in dips. Those at the Fermi level are averaged over about 0.1 eV, so beside a steep edge they take in its tail.", "The rest of the states lies in shells that aren't named, such as most elements' outer s, or in no orbital, as between the atoms. Most metals' empty p shells aren't projected on, so their neighbours' counts and shares take in part of that weight.", "These states are calculated without spin–orbit coupling, which would split In 5p and Ta 5d."], "values": {"filled_shells": {"Ta 5d": {"electrons_per_atom": 3.9, "centre_eV": -1.89, "lower_mark_eV": -3.5, "upper_mark_eV": -0.5}, "Nb 4d": {"electrons_per_atom": 4.3, "centre_eV": -1.79, "lower_mark_eV": -3.7, "upper_mark_eV": -0.4}, "In 5s": {"electrons_per_atom": 1.0, "centre_eV": -6.51, "lower_mark_eV": -8.3, "upper_mark_eV": -2.4}, "In 5p": {"electrons_per_atom": 2.3, "centre_eV": -3.02, "lower_mark_eV": -6.2, "upper_mark_eV": -0.8}}, "states_at_the_fermi_level_per_eV_per_atom": 0.99, "mean_states_per_eV_per_atom_in_ranges_from_the_fermi_level": {"−1.5 to 0 eV": 1.12, "−0.3 to 0 eV": 0.93, "0 to 0.3 eV": 0.85, "0 to 1.5 eV": 0.64}, "shares_at_the_fermi_level_percent": {"Nb 4d": 66, "Ta 5d": 20, "In 5p": 6, "In 5s": 1, "the rest": 8}, "states_at_the_fermi_level_per_eV_per_atom_of_its_element": {"Ta 5d": 0.97, "Nb 4d": 1.08, "In 5s": 0.04, "In 5p": 0.27}}, "structure": {"cell": {"a": 14.371, "b": 4.761, "c": 5.753, "beta": 107.82}, "sites": [["Ta", "4i", 0.2091, 0, 0.3083], ["Nb", "4i", 0.2072, 0, 0.8042], ["Nb", "4i", 0.3946, 0, 0.1106], ["Nb", "4i", 0.3976, 0, 0.6143], ["In", "2a", 0, 0, 0], ["In", "2c", 0, 0, 0.5]], "relaxed_in": "r²SCAN", "starting_structure": "a calculated one from the Alexandria database"}, "ground_state": {"method": "r²SCAN", "program": "our DFT code", "energy_above_hull_meV_per_atom": 57, "magnetic_order": "none"}, "notes_on_the_results": {"notes": ["Within 1.5 eV of the Fermi level the density of states, per eV and atom and averaged over about 0.1 eV, is highest (1.40) at −1.45 eV. Within 1.5 eV of the Fermi level it is lowest (0.48) at +0.70 eV."]}, "run_times": {"this_property": ["Our DFT code, r²SCAN single point with density of states (10 atoms, 448 k-points, 2,700-point k-mesh for the density of states): 58 s on 16 vCPUs (AMD EPYC)."]}}